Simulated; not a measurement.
{"formula": "TiVAu", "space_group": "P4/nmm", "property": "optical response and colour of a metal", "method": {"name": "r²SCAN", "program": "dft", "known_error": "In our tests on 21 metals, its reflectance near 633 nm missed the measured one by 4 percentage points in the median, but by 19 to 28 in copper, TiN and AuAl₂, and in an earlier test by 38 in VN."}, "notes": ["The spectrum is that of independent particles, without local fields or spin–orbit coupling. The free electrons' damping isn't calculated, but taken as 0.1 eV. The transitions between bands are smeared by 0.1 eV, and their lifetimes, which would smooth peaks and dips, are left out.", "A reflectance is a flat surface's at normal incidence, and the colour is that of its mirror reflection in daylight. They and ε are means over polarisations. The film is free-standing and has that mean ε, and the sunlight is AM1.5G. The sphere is far smaller than the wavelength, and a value for a range is a mean over photon energy.", "r²SCAN puts the filled d bands of Au too high, so any transitions from them begin too low, in a true metal by some tenths of an eV. These are the figures of the magnetic order that is given, and can change much with that order. The plasma energy and colour can be far off if the moments are false.", "The lowest plasmon is taken as the first energy at which ε₁ rises through zero with an ε₂ under 2, or under 5 if that zero is sharp. The strongest peak of energy loss can lie far higher. Over 8 eV ε₁ often grazes zero, so the plasmon can be many eV wide, and another zero could have counted. Its energy hasn't been tested against measurement.", "The remaining notes are on the crystal's structure and ground state.", "r²SCAN can give a metal moments that are too large, or that the real one lacks, and can choose the wrong order.", "r²SCAN's large moments on V made several metals' volumes over 5% too large in our tests."], "structure": {"origin_choice": 2, "cell": {"a": 3.314, "c": 8.826}, "sites": [["Ti", "2c", 0.25, 0.25, 0.2453], ["V", "2c", 0.25, 0.25, 0.9293], ["Au", "2c", 0.25, 0.25, 0.5967]], "relaxed_in": "r²SCAN", "starting_structure": "a calculated one from the Alexandria database"}, "values": {"unscreened_plasma_energy_of_free_electrons_eV": 1.95, "polarisation_of_plasmon_and_onset": "none, as they are those of the mean ε", "lowest_plasmon_eV": 12.78, "interband_onset_eV": null, "reflectance_percent": {"450 nm": 57, "550 nm": 53, "633 nm": 54, "650 nm": 54}, "permittivity_at_633_nm": {"ε1": 11, "ε2": 26}, "interband_ε2": {"0.5 eV": 49, "0.75 eV": 31, "1 eV": 20, "1.25 eV": 23, "1.5 eV": 25, "2 eV": 25, "3 eV": 21, "5 eV": 10}, "colour_CIELAB": {"L*": 78, "a*": 0, "b*": -3, "C*": 3}, "sunlight_absorbed_by_an_opaque_piece_percent": 46, "daylight_through_a_10_nm_film_percent": 17, "width_of_hyperbolic_range_eV": 0.0, "absorption_of_a_small_sphere_in_water_um2_per_um3": {"400 to 700 nm": 9.3, "700 to 1350 nm": 3.6}, "mean_interband_ε2_from_800_to_2500_nm": 28}, "ground_state": {"method": "r²SCAN", "program": "dft", "energy_above_hull_meV_per_atom": 34, "magnetic_order": "antiferromagnetic"}, "notes_on_the_results": {"notes": ["The free electrons' plasma energy is 1.95 eV (1.9 across c and 2.0 along c). The mean ε₁ first rises through zero at 0.16 eV, but with an ε₂ of 125 that is too damped to count as a plasmon. The lowest zero that is sharp, or has little loss, is the plasmon at 12.78 eV.", "Up to 8 eV, the mean ε₂ of the transitions between bands has a local peak of 28 at 2.5 eV. It is already over 1 at 0.3 eV, the lowest energy that is looked at, so no onset is given. A clear window, in which it stays under 1 just above the plasmon, is looked for only where the plasmon lies under 5 eV.", "At 633 nm, depending on the polarisation, it reflects 52% across c and 56% along c, a contrast of 4 points.", "The absorption of a small sphere of it in water has no strong, clear peak between 0.5 and 5 eV, but rises to 52 μm² per μm³ by 5 eV. The sphere's plasmon needs ε₁ near −3.5 and a small ε₂.", "From 0.38 eV to 0.76 eV, ε₁ is negative for one polarisation and positive for another, and that is the widest of several such stretches. But to count as hyperbolic it has to be larger in size than ε₂ in both, and no such range is 0.05 eV wide. Within that stretch it comes nearest at 0.48 eV, where ε is −7.3 + 65i across c and 21 + 36i along c."]}, "run_times": {"this_property": ["r²SCAN single point with independent-particle optics (6 atoms, 1,024 k-points, 95 bands, k·p interpolation between the k-points, spin-polarised): 2.0 min on 4 vCPUs (AMD EPYC)."]}}